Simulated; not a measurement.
{"formula": "CdBeS2", "space_group": "Pmc2_1", "property": "barrier to an atom's migration", "of": {"atom": "S", "mechanism": "interstitial", "path": "the easiest"}, "method": {"name": "r²SCAN in a supercell, on paths from nudged elastic bands in the learned potential PET-MAD", "program": "The DFT code, with UPET 0.3.1 and ASE 3.30 for the paths", "known_error": "For insulators' own interstitials we have compared only four barriers with measurements, and plain r²SCAN was 0.2 to 0.4 eV too low for F in three fluorites, and 0.06 for Ag in AgBr."}, "notes": ["The barrier is the least energy, above the lowest form of one isolated interstitial, at which the hops that were found join into an endless path. The energy to make the interstitial, its binding to other defects, and zero-point motion are left out.", "The supercell has 48 atoms and repeats every 9.1 Å, with the crystal's lattice held. The supercell is neutral, but its interstitial may pass charge to the crystal's bands, and a real one may be charged.", "The potential's own figures, the hops' lengths, the neighbours at the saddle and the size corrections come from structures that the learned potential PET-MAD relaxed and DFT didn't. The potential was trained on r²SCAN.", "Each energy has its own size correction, for the strain between the defect and its periodic copies, which the potential finds in a cell of 288 atoms.", "For such a defect a potential can be much farther from DFT than for a simple ion in a salt.", "An element's sites are numbered in the order in which the structure lists them.", "The search follows a limited number of forms and hops, and can miss a lower path.", "Fixed settings of the search for hops, unless a run says otherwise: BFGS relaxes the defect's forms to 0.015 eV/Å or for 150 steps, whichever comes first. Each hop is first relaxed halfway along, in up to 5 of the roomiest ways past the atoms in between. Only hops that may bear on a barrier, and a few more, get a band, by one of those ways. Another way gets one only if its middle lies below that band's top, so a lower way can be missed. A band starts with 5 to 9 images between its ends, and has springs of 1 eV/Å² and the improved tangent. FIRE moves it to 0.3 eV/Å or for 25 steps, and then, with its top image climbing and looser limits for the others, to 0.04 eV/Å or for 80 steps. A band that passes a resting place is split there. A top image that hasn't settled is then moved on its own, by BFGS. A hop is given up if its ends relax to other places, if over 0.12 eV/Å is left on its top image, or if an atom jumps over 2.2 Å between images. In a larger cell BFGS relaxes each form and saddle to 0.01 eV/Å or for 110 steps, with a saddle kept from moving along its unstable mode, or along its band if none is found. It counts as lost there if its fastest atom's distance to one of its 4 nearest neighbours changes by over 0.3 Å. Any band still running 120 minutes into the search is stopped, and so is any relaxation at 180 minutes.", "Fixed settings of the denser bands in PET-MAD: up to 12 hops that still have no saddle, and may decide the easiest path or the barrier that was asked for, get such bands from two starts, and keep the lower. Those have 7 to 35 images between their ends, whatever number the run has set, and springs of 5 eV/Å². FIRE moves them whole for up to 250 steps, and only then do their top images climb, by BFGS. They are given up 220 minutes into the search, and in this potential the search's other two limits on time are 180 minutes longer than usual.", "Fixed settings of DFT's correction of a hop: it takes up to 10 quasi-Newton steps, which start from the potential's force constants and move no atom over 0.2 Å. They end once the next is predicted to change the energy by under 0.02 eV, or 0.06 after the last that is allowed, and that change is added. A saddle whose first forces reach 0.15 eV/Å (rms) is also tested by a step off it, if any step is left.", "The remaining notes are on the crystal's structure and ground state.", "The gap in r²SCAN is typically 20 to 30% too narrow, by our tests."], "caution": "Some of these results are doubtful; see the notes after them.", "structure": {"cell": {"a": 3.695, "b": 6.698, "c": 6.224}, "sites": [["Cd", "2a", 0, 0.1755, 0], ["Be", "2b", 0.5, 0.3453, 0.4942], ["S", "2a", 0, 0.193, 0.4058], ["S", "2b", 0.5, 0.3787, 0.8335]], "relaxed_in": "r²SCAN", "starting_structure": "a calculated one from the Alexandria database"}, "values": {"barrier_eV": 0.61, "path_crosses_the_crystal": "along a", "hops_calculated_in_DFT": [{"between": "two like forms of the interstitial", "atoms_move_by_Å": [1.56, 1.2, 1.2], "saddle_above_the_lowest_form_eV": 0.61}], "neighbours_of_the_atom_that_moves_farthest": {"at_the_limiting_saddle": "1 Be at 1.95 Å and 2 S at 2.42 Å", "nearest_other_atom_there": "Cd at 3.04 Å", "nearest_Be_there_had_they_not_moved": "1.60 Å"}, "size_correction_in_the_barrier_eV": -0.05, "by_the_learned_potential_alone": {"barrier_eV": 0.67, "energies_along_the_limiting_hop_without_size_correction_eV": [0.0, 0.02, 0.38, 0.72, 0.4, 0.05, 0.0], "limiting_hop_bows_by_Å": 0.1}}, "ground_state": {"method": "r²SCAN", "program": "dft", "energy_above_hull_meV_per_atom": 63, "magnetic_order": "none"}, "notes_on_the_results": {"notes": ["As the potential relaxes it, without DFT, the interstitial is a pair of S atoms 2.14 Å apart, in place of one on a site of S1.", "For the interstitial and the saddle, DFT's energy is that of a structure which the potential relaxed and DFT didn't, since DFT's forces on it were already small.", "The interstitial and the saddle were both started with a spin, and ended with none.", "On the potential's interstitial and saddle, r²SCAN found forces of 0.05 eV/Å (rms), for which the change from relaxing, under 0.02 eV, was only estimated.", "Of 19 candidate hops, the potential has a finished band for 7. The search dropped 1 of the 19 beforehand, for lying over about 5 eV halfway or for sliding to another resting place. With no correction for the cell's size, it has the limiting hop's top at 0.72 eV. The lowest hops that this calculation left to the potential are one in which 3 atoms move together, by 3.49, 1.20 and 1.20 Å, with its top at 1.43 eV; one in which 4 atoms move, but not in step, by 3.46, 3.43, 1.20 and 1.20 Å, at 1.56 eV; one in which 4 atoms move, but not in step, by 3.83, 3.46, 1.20 and 1.20 Å, at 2.00 eV. Those with no finished band include one in which 4 atoms move, by 4.74, 3.71, 1.20 and 1.20 Å, whose roughly relaxed middle lies at 1.04 eV.", "Joining hops into one network in all three directions takes 1.66 eV, by a calculation that rests partly on structures which only the potential relaxed.", "In the supercell the potential has 0.72 eV for the saddle that limits its own easiest path, and on the same structures, with no atom moved, a second potential, PET-OMat, has 0.67 eV."]}, "run_times": {"this_property": ["The learned potential PET-MAD, relaxations and nudged elastic bands for an interstitial's hops, then single points of the smaller cell in PET-OMat (49 atoms, at least 7 paths, minima and saddles relaxed again with 289 atoms): 48 min on 16 vCPUs (Intel Xeon).", "The learned potential PET-MAD, finite-difference Hessian to precondition DFT's steps, 2 runs (49 atoms): 39 to 41 s each on 4 vCPUs (AMD EPYC).", "r²SCAN single point, 2 runs (49 atoms, 1 k-point, spin-polarised): 23 s each on 4 vCPUs (AMD EPYC).", "Together these used 13 vCPU-hours."]}}